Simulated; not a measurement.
{"formula": "LaPO4", "space_group": "P2_1/c", "property": "permittivity and refractive index", "units": {}, "notes": ["The starting structure is a measured one from the Crystallography Open Database, with 24 atoms in the primitive cell.", "A method without structure_from relaxed the crystal itself. Its time sums all of its runs on this crystal, with any search of magnetic orders. A method with structure_from starts from that ground state, whose runs its time leaves out, and so does one with relaxed_again_from, which then relaxes the crystal by its own method. Runs on elements and free atoms, which many crystals share, are mostly left out too. Machines differ, so like runs' times can differ severalfold. K-points are counted before symmetry."], "notes_on_several_methods": [{"methods": ["B3LYP", "HSE06", "HSE06+D3", "HSEsol", "PBE0", "r²SCAN0", "r²SCANh"], "note": "The force constants come from a coarser k-mesh than usual, and are corrected by the change that r²SCAN shows between the two."}], "calculated": {"the local density approximation": [{"method": "LDA", "program": "our DFT code", "structure_from": "LDA", "calculation": "the dielectric response", "qualified_as": {"refractive index": "of the electrons alone, at long wavelengths", "birefringence": "of the electrons alone, at long wavelengths; in size"}, "values": {"static permittivity": 12.0, "electronic permittivity": 3.64, "refractive index": 1.91, "birefringence": 0.0588}, "details": {"static permittivity": "a mean over directions, with 13 along a, 11.2 across it in the plane of a and b, and 11.8 normal to that of the calculated P2_1/c cell", "electronic permittivity": "a mean over directions, with 3.78 along a, 3.56 across it in the plane of a and b, and 3.58 normal to that of the calculated P2_1/c cell", "refractive index": "a mean over directions, with 1.94 along a, 1.89 across it in the plane of a and b, and 1.89 normal to that of the calculated P2_1/c cell"}, "vCPU_hours": 0.84, "longest_run": "Our DFT code, LDA DFPT Γ-point phonons, permittivity and Born charges with their ground state (24 atoms, 36 k-points): 3.2 min on 16 vCPUs (AMD EPYC)"}], "GGAs": [{"method": "BLYP", "program": "our DFT code", "structure_from": "BLYP", "calculation": "the dielectric response", "qualified_as": {"refractive index": "of the electrons alone, at long wavelengths", "birefringence": "of the electrons alone, at long wavelengths; in size"}, "values": {"static permittivity": 13.9, "electronic permittivity": 3.45, "refractive index": 1.86, "birefringence": 0.0712}, "details": {"static permittivity": "a mean over directions, with 14.7 along a, 13.2 across it in the plane of a and b, and 13.8 normal to that of the calculated P2_1/c cell", "electronic permittivity": "a mean over directions, with 3.62 along a, 3.37 across it in the plane of a and b, and 3.36 normal to that of the calculated P2_1/c cell", "refractive index": "a mean over directions, with 1.9 along a, 1.83 across it in the plane of a and b, and 1.83 normal to that of the calculated P2_1/c cell"}, "vCPU_hours": 0.79, "longest_run": "Our DFT code, BLYP DFPT Γ-point phonons, permittivity and Born charges with their ground state (24 atoms, 36 k-points): 3.0 min on 16 vCPUs (AMD EPYC)"}, {"method": "PBE", "program": "our DFT code", "structure_from": "PBE", "calculation": "the dielectric response", "qualified_as": {"refractive index": "of the electrons alone, at long wavelengths", "birefringence": "of the electrons alone, at long wavelengths; in size"}, "values": {"static permittivity": 13.7, "electronic permittivity": 3.55, "refractive index": 1.88, "birefringence": 0.0697}, "details": {"static permittivity": "a mean over directions, with 14.6 along a, 12.9 across it in the plane of a and b, and 13.5 normal to that of the calculated P2_1/c cell", "electronic permittivity": "a mean over directions, with 3.72 along a, 3.46 across it in the plane of a and b, and 3.46 normal to that of the calculated P2_1/c cell", "refractive index": "a mean over directions, with 1.93 along a, 1.86 across it in the plane of a and b, and 1.86 normal to that of the calculated P2_1/c cell"}, "vCPU_hours": 3.3, "longest_run": "Our DFT code, PBE DFPT Γ-point phonons, permittivity and Born charges with their ground state (24 atoms, 36 k-points): 12 min on 16 vCPUs (Intel Xeon)"}, {"method": "PBEsol", "program": "our DFT code", "structure_from": "PBEsol", "calculation": "the dielectric response", "qualified_as": {"refractive index": "of the electrons alone, at long wavelengths", "birefringence": "of the electrons alone, at long wavelengths; in size"}, "values": {"static permittivity": 12.7, "electronic permittivity": 3.63, "refractive index": 1.9, "birefringence": 0.0645}, "details": {"static permittivity": "a mean over directions, with 13.8 along a, 11.9 across it in the plane of a and b, and 12.5 normal to that of the calculated P2_1/c cell", "electronic permittivity": "a mean over directions, with 3.78 along a, 3.54 across it in the plane of a and b, and 3.55 normal to that of the calculated P2_1/c cell", "refractive index": "a mean over directions, with 1.95 along a, 1.88 across it in the plane of a and b, and 1.88 normal to that of the calculated P2_1/c cell"}, "vCPU_hours": 1.3, "longest_run": "Our DFT code, PBEsol DFPT Γ-point phonons, permittivity and Born charges with their ground state (24 atoms, 36 k-points): 4.9 min on 16 vCPUs (Intel Xeon)"}, {"method": "revPBE", "program": "our DFT code", "structure_from": "revPBE", "calculation": "the dielectric response", "qualified_as": {"refractive index": "of the electrons alone, at long wavelengths", "birefringence": "of the electrons alone, at long wavelengths; in size"}, "values": {"static permittivity": 14.8, "electronic permittivity": 3.5, "refractive index": 1.87, "birefringence": 0.0796}, "details": {"static permittivity": "a mean over directions, with 15.5 along a, 14.2 across it in the plane of a and b, and 14.9 normal to that of the calculated P2_1/c cell", "electronic permittivity": "a mean over directions, with 3.7 along a, 3.41 across it in the plane of a and b, and 3.4 normal to that of the calculated P2_1/c cell", "refractive index": "a mean over directions, with 1.92 along a, 1.85 across it in the plane of a and b, and 1.84 normal to that of the calculated P2_1/c cell"}, "vCPU_hours": 2.5, "longest_run": "Our DFT code, revPBE DFPT Γ-point phonons, permittivity and Born charges with their ground state (24 atoms, 36 k-points): 9.2 min on 16 vCPUs (Intel Xeon)"}, {"method": "RPBE", "program": "our DFT code", "structure_from": "RPBE", "calculation": "the dielectric response", "qualified_as": {"refractive index": "of the electrons alone, at long wavelengths", "birefringence": "of the electrons alone, at long wavelengths; in size"}, "values": {"static permittivity": 15.3, "electronic permittivity": 3.49, "refractive index": 1.87, "birefringence": 0.0838}, "details": {"static permittivity": "a mean over directions, with 15.8 along a, 14.7 across it in the plane of a and b, and 15.5 normal to that of the calculated P2_1/c cell", "electronic permittivity": "a mean over directions, with 3.69 along a, 3.4 across it in the plane of a and b, and 3.38 normal to that of the calculated P2_1/c cell", "refractive index": "a mean over directions, with 1.92 along a, 1.84 across it in the plane of a and b, and 1.84 normal to that of the calculated P2_1/c cell"}, "vCPU_hours": 1.1, "longest_run": "Our DFT code, RPBE DFPT Γ-point phonons, permittivity and Born charges with their ground state (24 atoms, 36 k-points): 4.2 min on 16 vCPUs (Intel Xeon)"}], "GGAs with dispersion forces": [{"method": "PBE+D3", "program": "our DFT code", "structure_from": "PBE+D3", "calculation": "the dielectric response", "qualified_as": {"refractive index": "of the electrons alone, at long wavelengths", "birefringence": "of the electrons alone, at long wavelengths; in size"}, "values": {"static permittivity": 12.9, "electronic permittivity": 3.57, "refractive index": 1.89, "birefringence": 0.0645}, "details": {"static permittivity": "a mean over directions, with 14 along a, 12.1 across it in the plane of a and b, and 12.6 normal to that of the calculated P2_1/c cell", "electronic permittivity": "a mean over directions, with 3.73 along a, 3.49 across it in the plane of a and b, and 3.5 normal to that of the calculated P2_1/c cell", "refractive index": "a mean over directions, with 1.93 along a, 1.87 across it in the plane of a and b, and 1.87 normal to that of the calculated P2_1/c cell"}, "vCPU_hours": 3.3, "longest_run": "Our DFT code, PBE+D3 DFPT Γ-point phonons, permittivity and Born charges with their ground state (24 atoms, 36 k-points): 13 min on 16 vCPUs (Intel Xeon)"}, {"method": "revPBE+D3", "program": "our DFT code", "structure_from": "revPBE+D3", "calculation": "the dielectric response", "qualified_as": {"refractive index": "of the electrons alone, at long wavelengths", "birefringence": "of the electrons alone, at long wavelengths; in size"}, "values": {"static permittivity": 13.1, "electronic permittivity": 3.56, "refractive index": 1.89, "birefringence": 0.0636}, "details": {"static permittivity": "a mean over directions, with 14.2 along a, 12.2 across it in the plane of a and b, and 12.8 normal to that of the calculated P2_1/c cell", "electronic permittivity": "a mean over directions, with 3.72 along a, 3.48 across it in the plane of a and b, and 3.49 normal to that of the calculated P2_1/c cell", "refractive index": "a mean over directions, with 1.93 along a, 1.87 across it in the plane of a and b, and 1.87 normal to that of the calculated P2_1/c cell"}, "vCPU_hours": 0.66, "longest_run": "Our DFT code, revPBE+D3 DFPT Γ-point phonons, permittivity and Born charges with their ground state (24 atoms, 36 k-points): 2.5 min on 16 vCPUs (AMD EPYC)"}], "meta-GGAs": [{"method": "r²SCAN", "program": "our DFT code", "structure_from": "r²SCAN", "calculation": "the dielectric response", "qualified_as": {"refractive index": "of the electrons alone, at long wavelengths", "birefringence": "of the electrons alone, at long wavelengths; in size"}, "values": {"static permittivity": 12.0, "electronic permittivity": 3.34, "refractive index": 1.83, "birefringence": 0.0591}, "details": {"static permittivity": "a mean over directions, with 13 along a, 11.3 across it in the plane of a and b, and 11.9 normal to that of the calculated P2_1/c cell", "electronic permittivity": "a mean over directions, with 3.48 along a, 3.27 across it in the plane of a and b, and 3.28 normal to that of the calculated P2_1/c cell", "refractive index": "a mean over directions, with 1.87 along a, 1.81 across it in the plane of a and b, and 1.81 normal to that of the calculated P2_1/c cell"}, "vCPU_hours": 2.1, "longest_run": "Our DFT code, r²SCAN DFPT Γ-point phonons, permittivity and Born charges with their ground state (24 atoms, 36 k-points): 8.1 min on 16 vCPUs (Intel Xeon)"}, {"method": "r²SCAN", "program": "VASP 6.6.1", "structure_from": "r²SCAN", "calculation": "the dielectric response", "qualified_as": {"refractive index": "of the electrons alone, at long wavelengths", "birefringence": "of the electrons alone, at long wavelengths; in size"}, "notes": ["VASP calculated the response to a field from finite fields, and the vibrations at Γ from displacements in r²SCAN, for the crystal as our DFT code relaxed it."], "values": {"static permittivity": 12.2, "electronic permittivity": 3.35, "refractive index": 1.83, "birefringence": 0.0592}, "details": {"static permittivity": "a mean over directions, with 13.2 along a, 11.5 across it in the plane of a and b, and 12 normal to that of the calculated P2_1/c cell", "electronic permittivity": "a mean over directions, with 3.49 along a, 3.27 across it in the plane of a and b, and 3.28 normal to that of the calculated P2_1/c cell", "refractive index": "a mean over directions, with 1.87 along a, 1.81 across it in the plane of a and b, and 1.81 normal to that of the calculated P2_1/c cell"}}, {"method": "r²SCAN", "program": "our DFT code", "structure_from": "r²SCAN+rVV10", "calculation": "the dielectric response", "qualified_as": {"refractive index": "of the electrons alone, at long wavelengths", "birefringence": "of the electrons alone, at long wavelengths; in size"}, "values": {"electronic permittivity": 3.36, "refractive index": 1.83, "birefringence": 0.0569}, "details": {"electronic permittivity": "a mean over directions, with 3.49 along a, 3.29 across it in the plane of a and b, and 3.3 normal to that of the calculated P2_1/c cell", "refractive index": "a mean over directions, with 1.87 along a, 1.81 across it in the plane of a and b, and 1.82 normal to that of the calculated P2_1/c cell"}, "vCPU_hours": 5.8, "longest_run": "Our DFT code, r²SCAN+rVV10 finite-difference Γ-point phonons with their ground state (24 atoms, 36 k-points): 16 min on 16 vCPUs (Intel Xeon)", "time_is_shared_with": ["r²SCAN+rVV10"]}, {"method": "r²SCAN", "program": "our DFT code", "structure_from": "r²SCAN+D4", "calculation": "the dielectric response", "qualified_as": {"refractive index": "of the electrons alone, at long wavelengths", "birefringence": "of the electrons alone, at long wavelengths; in size"}, "values": {"electronic permittivity": 3.35, "refractive index": 1.83, "birefringence": 0.0576}, "details": {"electronic permittivity": "a mean over directions, with 3.49 along a, 3.28 across it in the plane of a and b, and 3.29 normal to that of the calculated P2_1/c cell", "refractive index": "a mean over directions, with 1.87 along a, 1.81 across it in the plane of a and b, and 1.81 normal to that of the calculated P2_1/c cell"}, "vCPU_hours": 1.3, "longest_run": "Our DFT code, r²SCAN+D4 finite-difference Γ-point phonons with their ground state (24 atoms, 36 k-points): 3.5 min on 16 vCPUs (AMD EPYC)", "time_is_shared_with": ["r²SCAN+D4"]}, {"method": "r²SCAN+D3", "program": "our DFT code", "structure_from": "r²SCAN+D3", "calculation": "the dielectric response", "qualified_as": {"refractive index": "of the electrons alone, at long wavelengths", "birefringence": "of the electrons alone, at long wavelengths; in size"}, "values": {"static permittivity": 11.8, "electronic permittivity": 3.36, "refractive index": 1.83, "birefringence": 0.0574}, "details": {"static permittivity": "a mean over directions, with 12.7 along a, 11 across it in the plane of a and b, and 11.6 normal to that of the calculated P2_1/c cell", "electronic permittivity": "a mean over directions, with 3.49 along a, 3.28 across it in the plane of a and b, and 3.3 normal to that of the calculated P2_1/c cell", "refractive index": "a mean over directions, with 1.87 along a, 1.81 across it in the plane of a and b, and 1.82 normal to that of the calculated P2_1/c cell"}, "vCPU_hours": 2.6, "longest_run": "Our DFT code, r²SCAN+D3 DFPT Γ-point phonons, permittivity and Born charges with their ground state (24 atoms, 36 k-points): 9.7 min on 16 vCPUs (Intel Xeon)"}, {"method": "r²SCAN+D4", "program": "our DFT code", "structure_from": "r²SCAN+D4", "calculation": "the dielectric response", "values": {"static permittivity": 11.8}, "details": {"static permittivity": "a mean over directions, with 12.8 along a, 11.1 across it in the plane of a and b, and 11.6 normal to that of the calculated P2_1/c cell"}, "vCPU_hours": 1.3, "longest_run": "Our DFT code, r²SCAN+D4 finite-difference Γ-point phonons with their ground state (24 atoms, 36 k-points): 3.5 min on 16 vCPUs (AMD EPYC)", "time_is_shared_with": ["r²SCAN"]}, {"method": "r²SCAN+rVV10", "program": "our DFT code", "structure_from": "r²SCAN+rVV10", "calculation": "the dielectric response", "values": {"static permittivity": 11.7}, "details": {"static permittivity": "a mean over directions, with 12.6 along a, 10.9 across it in the plane of a and b, and 11.5 normal to that of the calculated P2_1/c cell"}, "vCPU_hours": 5.8, "longest_run": "Our DFT code, r²SCAN+rVV10 finite-difference Γ-point phonons with their ground state (24 atoms, 36 k-points): 16 min on 16 vCPUs (Intel Xeon)", "time_is_shared_with": ["r²SCAN"]}], "hybrid functionals": [{"method": "B3LYP", "program": "our DFT code", "structure_from": "B3LYP", "calculation": "the dielectric response", "qualified_as": {"refractive index": "of the electrons alone, at long wavelengths", "birefringence": "of the electrons alone, at long wavelengths; in size"}, "values": {"static permittivity": 12.2, "electronic permittivity": 3.13, "refractive index": 1.77, "birefringence": 0.0587}, "details": {"static permittivity": "a mean over directions, with 13.1 along a, 11.5 across it in the plane of a and b, and 12 normal to that of the calculated P2_1/c cell", "electronic permittivity": "a mean over directions, with 3.27 along a, 3.06 across it in the plane of a and b, and 3.06 normal to that of the calculated P2_1/c cell", "refractive index": "a mean over directions, with 1.81 along a, 1.75 across it in the plane of a and b, and 1.75 normal to that of the calculated P2_1/c cell"}, "vCPU_hours": 10, "longest_run": "Our DFT code, B3LYP DFPT Γ-point phonons with their ground state (24 atoms, 12 k-points): 24 min on 16 vCPUs (AMD EPYC)"}, {"method": "HSE06", "program": "our DFT code", "structure_from": "HSE06", "calculation": "the dielectric response", "qualified_as": {"refractive index": "of the electrons alone, at long wavelengths", "birefringence": "of the electrons alone, at long wavelengths; in size"}, "values": {"static permittivity": 12.0, "electronic permittivity": 3.17, "refractive index": 1.78, "birefringence": 0.0589}, "details": {"static permittivity": "a mean over directions, with 13 along a, 11.2 across it in the plane of a and b, and 11.7 normal to that of the calculated P2_1/c cell", "electronic permittivity": "a mean over directions, with 3.31 along a, 3.1 across it in the plane of a and b, and 3.1 normal to that of the calculated P2_1/c cell", "refractive index": "a mean over directions, with 1.82 along a, 1.76 across it in the plane of a and b, and 1.76 normal to that of the calculated P2_1/c cell"}, "vCPU_hours": 9.4, "longest_run": "Our DFT code, HSE06 DFPT Γ-point phonons with their ground state (24 atoms, 12 k-points): 21 min on 16 vCPUs (AMD EPYC)"}, {"method": "HSE06+D3", "program": "our DFT code", "structure_from": "HSE06+D3", "calculation": "the dielectric response", "qualified_as": {"refractive index": "of the electrons alone, at long wavelengths", "birefringence": "of the electrons alone, at long wavelengths; in size"}, "values": {"static permittivity": 11.3, "electronic permittivity": 3.2, "refractive index": 1.79, "birefringence": 0.0551}, "details": {"static permittivity": "a mean over directions, with 12.3 along a, 10.5 across it in the plane of a and b, and 11 normal to that of the calculated P2_1/c cell", "electronic permittivity": "a mean over directions, with 3.33 along a, 3.13 across it in the plane of a and b, and 3.15 normal to that of the calculated P2_1/c cell", "refractive index": "a mean over directions, with 1.82 along a, 1.77 across it in the plane of a and b, and 1.77 normal to that of the calculated P2_1/c cell"}, "vCPU_hours": 12, "longest_run": "Our DFT code, HSE06+D3 DFPT Γ-point phonons with their ground state (24 atoms, 12 k-points): 23 min on 16 vCPUs (Intel Xeon)"}, {"method": "HSEsol", "program": "our DFT code", "structure_from": "HSEsol", "calculation": "the dielectric response", "qualified_as": {"refractive index": "of the electrons alone, at long wavelengths", "birefringence": "of the electrons alone, at long wavelengths; in size"}, "values": {"static permittivity": 11.4, "electronic permittivity": 3.22, "refractive index": 1.79, "birefringence": 0.0562}, "details": {"static permittivity": "a mean over directions, with 12.4 along a, 10.6 across it in the plane of a and b, and 11.1 normal to that of the calculated P2_1/c cell", "electronic permittivity": "a mean over directions, with 3.35 along a, 3.15 across it in the plane of a and b, and 3.16 normal to that of the calculated P2_1/c cell", "refractive index": "a mean over directions, with 1.83 along a, 1.77 across it in the plane of a and b, and 1.78 normal to that of the calculated P2_1/c cell"}, "vCPU_hours": 18, "longest_run": "Our DFT code, HSEsol DFPT Γ-point phonons with their ground state (24 atoms, 12 k-points): 46 min on 16 vCPUs (AMD EPYC)"}, {"method": "PBE0", "program": "our DFT code", "structure_from": "PBE0", "calculation": "the dielectric response", "qualified_as": {"refractive index": "of the electrons alone, at long wavelengths", "birefringence": "of the electrons alone, at long wavelengths; in size"}, "values": {"static permittivity": 11.9, "electronic permittivity": 3.16, "refractive index": 1.78, "birefringence": 0.0581}, "details": {"static permittivity": "a mean over directions, with 12.9 along a, 11.1 across it in the plane of a and b, and 11.6 normal to that of the calculated P2_1/c cell", "electronic permittivity": "a mean over directions, with 3.3 along a, 3.09 across it in the plane of a and b, and 3.1 normal to that of the calculated P2_1/c cell", "refractive index": "a mean over directions, with 1.82 along a, 1.76 across it in the plane of a and b, and 1.76 normal to that of the calculated P2_1/c cell"}, "vCPU_hours": 21, "longest_run": "Our DFT code, PBE0 DFPT Γ-point phonons with their ground state (24 atoms, 12 k-points): 44 min on 16 vCPUs (AMD EPYC)"}, {"method": "r²SCAN with independent particles and HSE06's gap", "program": "our DFT code", "structure_from": "r²SCAN", "calculation": "an absorption spectrum", "qualified_as": {"electronic permittivity": "a mean over directions"}, "notes": ["r²SCAN misplaces the f levels of La, so the transitions from or to them are unreliable."], "values": {"electronic permittivity": 3.03}, "vCPU_hours": 1.7, "longest_run": "Our DFT code, r²SCAN single point with independent-particle optics (24 atoms, 60 k-points, 117 empty bands): 14 min on 4 vCPUs (Intel Xeon)", "time_is_shared_with": ["r²SCAN with independent particles and HSE06's gap, at 589 nm", "r²SCAN with independent particles and HSE06's gap, at long wavelengths"]}, {"method": "r²SCAN with independent particles and HSE06's gap, at 589 nm", "program": "our DFT code", "structure_from": "r²SCAN", "calculation": "an absorption spectrum", "qualified_as": {"refractive index": "a mean over directions", "birefringence": "in size"}, "notes": ["r²SCAN misplaces the f levels of La, so the transitions from or to them are unreliable."], "values": {"refractive index": 1.76, "birefringence": 0.0397}, "vCPU_hours": 1.7, "longest_run": "Our DFT code, r²SCAN single point with independent-particle optics (24 atoms, 60 k-points, 117 empty bands): 14 min on 4 vCPUs (Intel Xeon)", "time_is_shared_with": ["r²SCAN with independent particles and HSE06's gap", "r²SCAN with independent particles and HSE06's gap, at long wavelengths"]}, {"method": "r²SCAN with independent particles and HSE06's gap, at long wavelengths", "program": "our DFT code", "structure_from": "r²SCAN", "calculation": "an absorption spectrum", "qualified_as": {"refractive index": "a mean over directions", "birefringence": "in size"}, "notes": ["r²SCAN misplaces the f levels of La, so the transitions from or to them are unreliable."], "values": {"refractive index": 1.74, "birefringence": 0.0383}, "vCPU_hours": 1.7, "longest_run": "Our DFT code, r²SCAN single point with independent-particle optics (24 atoms, 60 k-points, 117 empty bands): 14 min on 4 vCPUs (Intel Xeon)", "time_is_shared_with": ["r²SCAN with independent particles and HSE06's gap", "r²SCAN with independent particles and HSE06's gap, at 589 nm"]}, {"method": "r²SCAN0", "program": "our DFT code", "structure_from": "r²SCAN0", "calculation": "the dielectric response", "qualified_as": {"refractive index": "of the electrons alone, at long wavelengths", "birefringence": "of the electrons alone, at long wavelengths; in size"}, "values": {"static permittivity": 11.0, "electronic permittivity": 3.07, "refractive index": 1.75, "birefringence": 0.0518}, "details": {"static permittivity": "a mean over directions, with 12 along a, 10.3 across it in the plane of a and b, and 10.8 normal to that of the calculated P2_1/c cell", "electronic permittivity": "a mean over directions, with 3.19 along a, 3.01 across it in the plane of a and b, and 3.02 normal to that of the calculated P2_1/c cell", "refractive index": "a mean over directions, with 1.79 along a, 1.73 across it in the plane of a and b, and 1.74 normal to that of the calculated P2_1/c cell"}, "vCPU_hours": 23, "longest_run": "Our DFT code, r²SCAN0 DFPT Γ-point phonons with their ground state (24 atoms, 12 k-points): 51 min on 16 vCPUs (AMD EPYC)"}, {"method": "r²SCANh", "program": "our DFT code", "structure_from": "r²SCANh", "calculation": "the dielectric response", "qualified_as": {"refractive index": "of the electrons alone, at long wavelengths", "birefringence": "of the electrons alone, at long wavelengths; in size"}, "values": {"static permittivity": 11.6, "electronic permittivity": 3.21, "refractive index": 1.79, "birefringence": 0.0567}, "details": {"static permittivity": "a mean over directions, with 12.5 along a, 10.8 across it in the plane of a and b, and 11.4 normal to that of the calculated P2_1/c cell", "electronic permittivity": "a mean over directions, with 3.34 along a, 3.14 across it in the plane of a and b, and 3.15 normal to that of the calculated P2_1/c cell", "refractive index": "a mean over directions, with 1.83 along a, 1.77 across it in the plane of a and b, and 1.77 normal to that of the calculated P2_1/c cell"}, "vCPU_hours": 10, "longest_run": "Our DFT code, r²SCANh DFPT Γ-point phonons with their ground state (24 atoms, 12 k-points): 25 min on 16 vCPUs (AMD EPYC)"}]}}